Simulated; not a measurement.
{"material": "amorphous W₄₉Ni₃₀N₂₁", "nominal_atomic_percent": {"N": 21.0, "Ni": 30.0, "W": 49.0}, "how_its_cells_were_made": "The learned potential PET-MAD-S 1.6 cooled 6 melts of about 100 atoms (starting temperature 3300 to 4100 K) at 74 to 90 K/ps, with its pressure corrected to DFT's, to 45% of their starting temperature, and then to 300 K in a few ps. VASP, in r²SCAN at one k-point, without spin, then relaxed each glass's atoms and volume at 0 K. Springs keep nitrogen atoms from pairing while a cell is hot, so a real melt might lose that nitrogen as gas. So fast a quench leaves more disorder than a real glass has, and the composition may really crystallise or unmix.", "cell": "Number 1 of 6. One cell's values scatter about the glass's.", "atoms_in_the_cell": {"N": 20, "Ni": 29, "W": 47}, "structure": {"method": "A learned potential's quench, relaxed in r²SCAN by VASP.", "cubic_cell_side_angstrom": 10.647, "positions_angstrom": {"N": [[5.47, 1.62, 4.03], [1.48, 2.55, 5.68], [2.64, 0.25, 4.6], [8.02, 5.64, 1.74], [6.68, 2.98, 7.35], [10.56, 7.64, 3.96], [1.08, 9.66, 2.27], [4.51, 7.87, 8.41], [6.04, 7.35, 3.22], [8.5, 8.46, 2.03], [9.71, 2.4, 1.93], [6.39, 7.33, 0.11], [9.79, 0.25, 7.54], [1.87, 8.62, 5.78], [9.8, 7.14, 0.17], [8.11, 8.66, 9.07], [8.14, 3.69, 3.91], [4.51, 9.18, 0.56], [9.73, 8.46, 6.71], [5.96, 4.18, 2.24]], "Ni": [[1.02, 6.18, 3.88], [3.96, 3.82, 7.37], [3.27, 6.19, 4.63], [4.89, 4.81, 9.34], [6.19, 4.85, 7.42], [0.34, 5.75, 8.47], [5.09, 7.67, 4.9], [0.97, 9.83, 9.59], [1.49, 1.15, 10.63], [10.29, 5.24, 6.29], [10.14, 2.76, 5.98], [6.85, 6.66, 6.19], [2.55, 2.58, 1.61], [8.45, 5.81, 7.9], [5.33, 4.93, 5.11], [4.85, 5.8, 2.71], [2.9, 0.24, 8.67], [2.67, 5.44, 8.88], [9.76, 4.65, 4.04], [2.76, 6.95, 2.21], [5.37, 0.09, 6.83], [2.59, 4.66, 3.01], [9.69, 3.71, 8.21], [8.81, 0.46, 1.54], [6.73, 9.02, 6.01], [7.0, 0.69, 5.06], [3.15, 3.76, 5.17], [7.1, 10.04, 8.2], [1.15, 3.05, 3.89]], "W": [[0.91, 3.89, 10.04], [9.24, 10.45, 9.54], [8.98, 10.13, 5.78], [0.73, 0.75, 4.87], [10.25, 8.96, 0.85], [6.34, 0.68, 2.44], [6.99, 1.08, 10.48], [7.29, 3.74, 9.36], [8.91, 1.77, 3.95], [4.94, 9.73, 9.3], [9.68, 6.68, 2.29], [0.57, 1.09, 2.29], [1.19, 6.62, 0.21], [3.11, 2.72, 9.42], [6.53, 7.37, 8.77], [2.41, 9.21, 0.82], [5.35, 1.81, 8.56], [9.24, 5.24, 10.44], [4.54, 10.42, 4.48], [0.52, 1.56, 8.31], [3.0, 1.37, 6.51], [5.38, 2.52, 5.82], [2.27, 7.94, 8.81], [5.24, 2.96, 0.56], [8.29, 1.7, 7.6], [2.21, 8.87, 3.85], [3.24, 4.85, 0.72], [4.24, 7.15, 10.52], [9.92, 9.45, 3.41], [7.28, 5.81, 3.74], [0.78, 9.62, 7.12], [6.35, 5.42, 0.59], [7.19, 9.04, 3.54], [4.03, 0.69, 0.66], [1.51, 3.78, 7.29], [4.65, 8.69, 2.45], [7.42, 9.16, 0.38], [9.94, 7.86, 8.6], [9.16, 7.1, 5.27], [7.98, 3.54, 1.82], [4.55, 3.11, 3.07], [3.66, 8.94, 6.71], [7.92, 4.09, 5.87], [1.72, 6.72, 6.45], [4.23, 6.35, 7.05], [9.48, 2.32, 10.46], [0.31, 4.15, 1.88]]}}, "density": {"method": "The volume that VASP's r²SCAN gave after the learned potential's quench.", "known_error": "Against 31 measured amorphous metals it was 3% high on average, and its root-mean-square error in a change was 9%.", "g_per_cm3": 14.6}, "resistivity": {"method": "Calculated by the Kubo–Greenwood formula, in r²SCAN without spin, by our plane-wave PAW DFT code, at 500 eV on a shifted 3×3×3 mesh. The formula's delta function is broadened to a half-width of 0.1 eV at 1/e of its height. The conductivity is averaged over the axes. The structure is VASP's relaxed one, with no thermal motion, so the temperature enters only by the Fermi function. Spin–orbit coupling, localisation beyond the cell, and a real sample's impurities, voids and surfaces are left out.", "known_error": "It narrowly missed our bar on 93 measured amorphous metals with under 40% of Mn, Fe and Co. It was about 10% low on average, and the root-mean-square error of the logarithm was 26% (32% among films), against 53% for one constant. By a split made afterwards, the 71 that are based on transition metals give 21% against 28%, with 83% of clearly different pairs in the right order, where our bar is 85%. All ten that measure over 300 µΩ cm came out at 0.4 to 0.7 of that. Only one of the 93 held nitrogen, and none was a boride or phosphide of an early transition metal.", "cautions": ["Some of these results are doubtful; see the notes after them."], "at_300_k_microohm_cm": 197.0, "at_other_broadenings_microohm_cm": {"0.05 eV": 216.0, "0.2 eV": 181.0, "0.4 eV": 169.0}, "notes_on_the_results": {"cautions": ["In this cell, the program found no broadening at which the conductivity is level at 300 K.", "Among the checked alloys that were calculated at 100 to 200 µΩ cm, one constant did as well as this method (22%), so a small difference from another such alloy may not be real."]}}, "density_of_states": {"method": "Our sums over the same levels, in r²SCAN without spin, by our plane-wave PAW DFT code, each broadened by exp(−x²/s²) with s = 0.15 eV, and counting both spins.", "known_error": "It wasn't checked against measurements. A measured Sommerfeld coefficient is larger than the bare one, by the electrons' coupling to vibrations and spins.", "at_the_fermi_level_per_ev_and_atom": 0.6}, "run_times": ["r²SCAN ground state and Kubo–Greenwood sums in our DFT code (96 atoms): 213 s on 16 vCPUs (AMD EPYC)."]}